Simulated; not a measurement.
{"formula": "YMgIn2", "space_group": "P4/mmm", "property": "electric field gradients and quadrupole couplings", "method": {"name": "r²SCAN", "program": "dft", "known_error": "In our tests on 74 crystals, 83 quadrupole couplings of various elements lay typically 10% from the measured ones, and within 25% four times in five, though small ones can be far off."}, "notes": ["The gradients are for atoms at rest. Vzz is the tensor's principal value of largest size. A coupling is the size of eQVzz/h, for the isotope's tabulated quadrupole moment Q (Stone, IAEA, INDC(NDS)-0833, 2021).", "Spin–orbit coupling is left out, which can move the gradients at and beside In. In our tests it moved some heavy elements' by next to nothing, and Bi's in Bi₂Se₃ by over half."], "caution": "Some of these results are doubtful; see the notes after them.", "structure": {"cell": {"a": 4.622, "c": 4.486}, "sites": [["Y", "1a", 0, 0, 0], ["Mg", "1c", 0.5, 0.5, 0], ["In", "2e", 0, 0.5, 0.5]], "relaxed_in": "r²SCAN", "starting_structure": "a calculated one from the Alexandria database"}, "values": {"sites": {"Y": {"Vzz_1e21_V_per_m2": -1.08, "asymmetry": 0.0}, "Mg": {"Vzz_1e21_V_per_m2": 0.7, "asymmetry": 0.0, "isotope": "25Mg", "quadrupole_coupling_size_MHz": 3.39, "highest_NQR_line_MHz": 1.02}, "In": {"Vzz_1e21_V_per_m2": 12.0, "asymmetry": 0.84, "Vzz_axis": "at right angles to c", "isotope": "115In", "quadrupole_coupling_size_MHz": 224, "highest_NQR_line_MHz": 35.1}}}, "ground_state": {"method": "r²SCAN", "program": "dft", "energy_above_hull_meV_per_atom": 0, "magnetic_order": "none"}, "notes_on_the_results": {"notes": ["By Löwdin's projections, In's p orbital along the axis of Vzz holds 0.72 electrons, and the two across it 0.89 each on average. These counts move charge from anions to cations, so they compare only between sites with like neighbours, and to about 0.03 electron. In our tests an imbalance of under 0.2 electron followed the gradient poorly.", "At Y and Mg, a coarser mesh of k-points may change the gradient by up to a quarter, or by 0.04 × 10²¹ V/m² where it is small.", "Where the asymmetry is near 1, Vzz's sign and axis say little."]}, "run_times": {"this_property": ["r²SCAN single point with electric field gradients (4 atoms, 10,404 k-points): 11 s on 16 vCPUs (AMD EPYC).", "r²SCAN single point with electric field gradients (4 atoms, 4,050 k-points): 20 s on 4 vCPUs (AMD EPYC).", "r²SCAN single point (4 atoms, 2,178 k-points): 20 s on 4 vCPUs (AMD EPYC).", "Together these used 5.6 vCPU-minutes."]}}